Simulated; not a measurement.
{"formula": "Y2Cr2C3", "space_group": "C2/m", "property": "surface energy and work function", "of": {"face": "(1 0 0)", "terminations": ["C, with Y at 1.06 Å beneath it as cut", "Y, with Cr at 0.51 Å beneath it as cut"]}, "method": {"name": "r²SCAN on a slab", "program": "dft", "known_error": "In our r²SCAN tests on four faces of Fe and Ni, work functions were 0.25 to 1.0 eV too low, and Fe's mean surface energy matched measurement; other magnets' are untested."}, "notes": ["Those differ slightly, which adds to the error of any difference between the runs, and can by itself fail a check.", "The slab was started in the crystal's magnetic order, and no other was tried at the face.", "The surface stress is rough: in our test on one face of a metal, it went from 0.8 to 1.9 N/m with the mesh and the thickness.", "The moments are sizes, for each element's outermost atoms, however deep those lie. Each is within a sphere whose radius is about 0.4 of its atom's shortest bond, so a change in that bond at the face changes the value by that alone.", "The cut breaks 21.2 Y–Cr (3.15 Å), 10.6 Y–C (2.48 Å), 10.6 Y–Y (3.37 to 3.61 Å) and 5.3 Cr–C (1.88 Å) bonds per nm², for the two new faces together.", "The slab's two sides differ, so its energy and stress are their means, and any pair of numbers is in the order of the terminations.", "The slab is bare and stoichiometric. A learned potential (PET-OMat) chose its cut and starting positions, from which r²SCAN relaxed it, with its middle held. A reconstruction may have been missed, and no other thickness was tried.", "The remaining notes are on the crystal's structure and ground state.", "r²SCAN can give a metal moments that are too large, or that the real one lacks, and can choose the wrong order."], "structure": {"cell": {"a": 10.409, "b": 3.398, "c": 5.547, "beta": 105.75}, "sites": [["Y", "4i", 0.3943, 0, 0.6824], ["Cr", "4i", 0.1562, 0, 0.8906], ["C", "2a", 0, 0, 0], ["C", "4i", 0.2874, 0, 0.2276]], "relaxed_in": "r²SCAN", "starting_structure": "a calculated one from the Materials Project", "slab": {"atoms": 28, "thickness_A": 20.0, "surface_cell": {"a": 3.4, "b": 5.55, "gamma": 90.0}}}, "values": {"mean_surface_energy_J_per_m2": 2.07, "work_function_eV": [4.3, 3.49], "mean_tensile_surface_stress_averaged_over_directions_N_per_m": 0.4, "outer_atoms_move_out_from_slab_middle_A": [{"C": -0.25}, {"Y": -0.08}], "moment_within_spheres_of_topmost_atoms_μB": [{"Cr": 0.23}, {"Cr": 2.37}], "their_moment_within_spheres_in_the_crystal_μB": [{"Cr": 0.78}, {"Cr": 0.78}]}, "ground_state": {"method": "r²SCAN", "program": "dft", "energy_above_hull_meV_per_atom": 0, "magnetic_order": "antiferromagnetic"}, "notes_on_the_results": {"notes": ["Another cut of this face gives 1.98 J/m²."]}, "run_times": {"this_property": ["The learned potential PET-OMat, first guess at the structure, which DFT may not use (14 atoms): 12 s on 4 vCPUs (AMD EPYC).", "The learned potential PET-OMat, screening and relaxations of candidate slabs, 3 runs (at most 96 atoms): from 42 s to 3.6 min (both of those: 1 face) on 16 vCPUs (Intel Xeon), summing to 7.0 min.", "r²SCAN relaxation in a fixed cell, 4 runs (spin-polarised, cell with vacuum): from 44 s (28 atoms, 44 k-points, 6 steps) to 3.6 min (28 atoms, 77 k-points, 8 steps) on 16 vCPUs (AMD EPYC), summing to 9.9 min.", "r²SCAN single point, 7 runs (spin-polarised): from 44 s (14 atoms, 1,280 k-points) to 5.5 min (42 atoms, 80 k-points, cell with vacuum) on 16 vCPUs (AMD EPYC), summing to 13 min.", "r²SCAN single point (56 atoms, 81 k-points, spin-polarised, cell with vacuum): 11 min on 16 vCPUs (AMD EPYC).", "Together these used 11 vCPU-hours.", "These runs were for 4 cuts of its faces together."]}}